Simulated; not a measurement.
{"formula": "CaSiTeO6", "space_group": "P312", "property": "Bader charges", "method": {"name": "r²SCAN, with Bader's analysis of the density", "program": "our DFT code", "known_error": "In our tests on over 100 crystals, our DFT code's and VASP's mean charges of an element differed by 0.01 e in the median, and by about 0.3 e at most, in perchlorates, where our DFT code's match a calculation with all the electrons."}, "notes": ["A Bader charge is not an oxidation state: in a salt it's usually smaller, and in an alloy it also counts how the atoms share the space.", "Our own script averages the atoms' charges, and gives any maximum of the density on a bond between two like atoms of a non-metal or metalloid to those atoms.", "The values leave out spin–orbit coupling.", "The remaining notes are on the crystal's structure and ground state.", "The gap in r²SCAN is typically 20 to 30% too narrow, by our tests."], "values": {"mean_charges_e": {"Ca": 1.69, "Si": 3.32, "Te": 3.45, "O": -1.41}, "mean_basin_volumes_Å3": {"Ca": 12.2, "Si": 2.6, "Te": 8.5, "O": 13.9}}, "structure": {"cell": {"a": 4.921, "c": 5.077}, "sites": [["Ca", "1a", 0, 0, 0], ["Si", "1d", "1/3", "2/3", 0.5], ["Te", "1f", "2/3", "1/3", 0.5], ["O", "6l", 0.019, 0.3848, 0.7034]], "relaxed_in": "r²SCAN", "starting_structure": "a calculated one, made by putting other elements into a structure from the Materials Project or the Crystallography Open Database and relaxing it with the learned potential PET-OMat"}, "ground_state": {"method": "r²SCAN", "program": "our DFT code", "energy_above_hull_meV_per_atom": 10, "magnetic_order": "none"}, "run_times": {"this_property": ["Our DFT code, r²SCAN single point with Bader charges (9 atoms, 8×8×8 k-mesh): 16 s on 4 vCPUs (AMD EPYC)."]}}